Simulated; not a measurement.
{"formula": "Ta3W4Mo2", "space_group": "P-3m1", "property": "Bader charges", "method": {"name": "r²SCAN, with Bader's analysis of the density", "program": "our DFT code", "known_error": "In our tests on over 100 crystals, our DFT code's and VASP's mean charges of an element differed by 0.01 e in the median, and by about 0.3 e at most, in perchlorates, where our DFT code's match a calculation with all the electrons."}, "notes": ["Sites are numbered by element in the order of the structure's list, and are given only where an element's atoms differ by 0.05 e or more.", "A Bader charge is not an oxidation state: in a salt it's usually smaller, and in an alloy it also counts how the atoms share the space.", "Our own script averages the atoms' charges, and gives any maximum of the density on a bond between two like atoms of a non-metal or metalloid to those atoms.", "Electrons between the atoms, as in an electride, count as an atom's unless the density has a maximum there.", "The values leave out spin–orbit coupling."], "structure": {"cell": {"a": 4.531, "c": 8.3}, "sites": [["Ta", "1a", 0, 0, 0], ["Ta", "2d", "1/3", "2/3", 0.4423], ["W", "2c", 0, 0, 0.3339], ["W", "2d", "1/3", "2/3", 0.1108], ["Mo", "2d", "1/3", "2/3", 0.7814]], "relaxed_in": "r²SCAN", "starting_structure": "a calculated one from the Alexandria database"}, "values": {"mean_charges_e": {"Ta": 0.56, "W": -0.42, "Mo": 0.01}, "charges_of_unlike_sites_e": {"Ta1": 0.67, "Ta2": 0.5, "W1": -0.46, "W2": -0.39}, "mean_basin_volumes_Å3": {"Ta": 14.9, "W": 17.9, "Mo": 15.7}}, "ground_state": {"method": "r²SCAN", "program": "our DFT code", "energy_above_hull_meV_per_atom": 70, "magnetic_order": "none"}, "run_times": {"this_property": ["Our DFT code, r²SCAN single point with Bader charges (9 atoms, 726 k-points): 55 s on 4 vCPUs (AMD EPYC)."]}}